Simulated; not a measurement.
{"film": "CoAl", "face": "CoAl(110)", "precursor": "Co(Me-amd)2", "co_reactants": ["AlH3(N(CH3)3)"], "abbreviations": {"HMe-amd": "N,N'-dimethylacetamidine, C4H10N2", "Me-amd": "N,N'-dimethylacetamidinate, C4H9N2"}, "about": "A calculated cycle of thermal atomic layer deposition (ALD), in growth on one face of the film itself, so it says nothing of nucleation on another material. Its values are calculated, and use a measurement only where they say so. The precursor and the process may never have been tried, and volatility wasn't calculated. * marks an adsorbed species, (g) a gas and (s) a solid. Formulas show which atoms are joined, and no multiple bonds.", "caveat": "In rev-vdW-DF2's tests of this slab with Cl, CO and an adatom, a finer k-mesh than the energies' moved an energy of adsorption by up to 0.02 eV (0.8%), a wider cell (where the site was the same) by 0.006 eV (0.3%), and more held layers by 0.04 eV (1.9%), where the percentages are of those energies' mean size. The clean slab has no moment in rev-vdW-DF2, but r²SCAN+rVV10 has a magnetic state that is 41 meV an atom lower, which isn't used.", "series": ["Thermal ALD on CoAl(110) with AlH3(N(CH3)3), in which the metal's precursor changes", "Thermal ALD on CoAl(110) from Co(Me-amd)2, in which the co-reactant changes", "Thermal ALD from Co(Me-amd)2 and AlH3(N(CH3)3), in which the film or its face changes"], "conditions": "Co(Me-amd)2 at 10 Pa for 2 s, then AlH3(N(CH3)3) at 100 Pa for 10 s, each followed by 5 s in vacuum.", "method": {"slab": "The slab was cut from the crystal at rev-vdW-DF2's lattice (a = 2.839 Å), and is 6.2 Å thick, with its lowest 50% of atoms held and Al and Co outermost. It's the face that NiAl and RhAl have lowest in rev-vdW-DF2, and its surface energy is 5% above that of CoAl's own lowest, (210), at the middle of the film's range of chemical potentials.", "dft": "Plane-wave PAW DFT in our DFT code. Each adsorbed fragment and each step was calculated alone on a slab about 11 to 14 Å wide. Learned potentials proposed poses and paths, and rev-vdW-DF2 gave the structures and the adsorbates' harmonic vibrations. r²SCAN+rVV10, optB88-vdW and RPBE are single points on those. optB88-vdW is close kin to rev-vdW-DF2, so their agreement shows little. RPBE has no dispersion, and can leave a molecule unbound on those structures, which acts as a false barrier to its landing, so its kinetics means little for bulky precursors. r²SCAN+rVV10 would make this slab a magnet, so for states with a moment it ran without spin, and rev-vdW-DF2's change with spin was added. ", "network": "The steps were listed by rule: the loss of each ligand, the scissions of small fragments, chosen transfers of H and of ligands, and the ways to volatile products. A step outside that list may be faster. A metal complex or silane that any of our cycles doses is taken only in the pose in which it lands, even where a step makes it on the face. Some have a form that is lower by 0.2 to about 2 eV, so such a step can be far too slow. A larger ligand breaks down only by the one or two routes that a rough search with the learned potential PET-MAD found easiest, and takes H in one order. That choice matters: for one Ru precursor, adding other cycles' carbon fragments cut the growth 7 to 600 times, and the precursor's own deposition thousands of times. The co-reactant by itself runs on all this cycle's steps, which depend on the precursor's ligands, so its own deposit, and whether growth counts as self-limited, can differ greatly between cycles on one face.", "rates": "Harmonic transition-state theory, on the adsorbates' own modes less a saddle's lowest, with those under 50 cm⁻¹ raised to that, and ideal gases with their full entropy. There's no tunnelling, and equivalent paths count once. Diffusion and a molecule's landing in its adsorbed state are assumed to have no barrier. An atom joins or leaves a solid, with no barrier, as a bare adatom. On a flat face a lone one usually lies well above the solid, so the last ligand may leave more easily at a real step or island. A metal atom can also do so with one of the face's O, as at a kink, and in a further run with one halogen. Either can give etching, which may or may not be real. Where DFT's layers of a compound film's own elements, or of Al or Zn, gather into islands, atoms also pass straight between those and the solids, which can speed etching as well as growth, though a step's values are a lone adatom's. Other atoms first have to leave theirs.", "simulation": "Our own mean-field rate equations, with 15 sites a nm² and nothing fitted to measurements, ran from the clean face for up to 100 cycles. Residues can go on building up for thousands, so even a growth that isn't marked as still changing may later fall, or stop. By-products never return, one with a metal, Si or B but no C or H leaves no faster than its vapour pressure in that functional allows (where it isn't also a reactant, and the calculated solids and 100 Pa of O2 can make it up; RPBE's is often many powers of ten above the others', and can give false etching), and the face keeps its structure. In a cycle, residues stay on top and block the face, and a solid that their chemical potentials favour is only noted. The precursor was also run by itself, on the steps that all its cycles on this face share, and once more with its metal's carbides, nitrides, oxides and phosphides free to grow and one atomic layer of the film within reach. Any carbon of its own can also become graphite, with no barrier, in a third such run, and in no other. In those three its own O, and its N except on a nitride, are crowded as its other fragments are. No other solid has a surface of its own, so the model can miss the growth of an oxide that ends a real window. The cycles ended sooner only where they repeated exactly, or were very slow to integrate. Any others are marked as still changing if their deposit varied by over 5% plus 0.005 atoms a nm² in the last 30, unless they swing. A swing's mean can depend on the time steps. The metal and each calculated compound of the film's two elements can grow, with no barrier to nucleation or to mixing, though a bare metal atom reaches a compound only through its pure solid, and one atomic layer of the earlier film can react in each cycle, or in the whole of a reactant's run by itself. Many windows rest on that depth. Bare foreign adatoms that are under 1e-20 a site name no solid, unless the face also holds islands of them, or bare carbon chains.", "crowding": "A fragment's binding weakens as in DFT's layers of it, or of one with the same two or more atoms other than H, and steeply beyond the densest, which a small cell can make too sharp for a large ligand. Any other, and NH3, is raised by the layer's spreading pressure times its van der Waals footprint, and if it's volatile by at most its binding. Any attraction in DFT's layers is left out, unless single atoms gather into islands. A gas with a calculated vapour pressure counts as volatile above 1e-4 Pa, a sharp switch that can itself start or stop the growth. Only this cycle's own layers lend their curves, so another cycle on this face may crowd the same fragment differently. A molecule that may lie on top of the layer takes almost no room, so one that evaporates slowly can pile up past a layer. A metal complex's saddle is raised as its reactants are, and any other by the mean of its two sides. There are no hydrogen bonds between unlike species, so NH3 and H2O are hindered too much. In 5678 of our rev-vdW-DF2 calculations of a fragment or a saddle in a layer of another, made after this rule was chosen, the mean rise was 0.52 eV, and 0.80 eV by this rule, whose mean error was 0.50 eV (77% of the rises' mean size). 40% of those layers were of O, CO, Cl or F, and 75% on pure metals. A full layer can jam, since a step's products need their whole size in it, which can give a false lack of growth. Growth can be very sensitive to those sizes: making one residue 7% smaller cut one cycle's a hundredfold, and giving fragments that differ only in H their own sizes, in place of one, moved some onsets by over 200 K, in several functionals alike. The model also assumes that H crowds only H, that bare metal atoms crowd only each other, that a co-reactant's own O, N, halogen, Si, B, Al or Zn species crowd only each other (but for O beside a halide or oxide precursor), and that all the rest crowd each other. In DFT's layers those groups do crowd each other. The assumption stands in for a real layer's defects and for reactions on top of it, so the groups' amounts can add up to more than a real face holds. One further run has a single group. Where a layer was calculated in two cells, and its lone fragment binds more strongly in the wider one than in the narrower, that gain is left out, as is any smaller repulsion. Once off its Al, the alane's amine is crowded with the precursor's residues, on its own layer's curve, but is raised by at most its binding."}, "checks_against_measurements": ["This model missed our pass mark against published processes (70% of each outcome right, and temperatures within 50 K, better than guessing their median and 75% in order). So did an earlier version, whose cases guided its changes. It ran at its own doses, on flat faces, and is fitted to no case, but wasn't built blind to any. Growth counted, self-limited or not, at any temperature that the paper tried, unless one foreign solid stayed favoured. The figures are rev-vdW-DF2's. Its new cases are too few for a pass. Of 6 processes that grew the metal, it grew it in 3, but all of those are just old cases with one more dose. In 6 that grew an oxide or a nitride, it grew no metal, but nothing else either. For 7 precursors, its temperatures of decomposition were a mean 219 K from the published ones (42% of the absolute temperature; +162 K with its sign), or 120 K (23%; +40 K) if their carbon can become graphite, against 85 K for guessing their median. Many of the published ones are only upper bounds, and one is disputed. On the old cases, which are no test of the changes, it grew the metal in 19 of the 24 that did (RPBE in 4, and rev-vdW-DF2 in 2 if every adsorbate crowds every other), and wrongly in 3 of the 11 that didn't. It was off by 78 K (16%; +58 K) in 18 lowest reported temperatures of growth, against 47 K for guessing, and by 267 K (50%; +255 K) in 8 of decomposition, or 126 K (24%; +37 K) with graphite, against 86 K. Temperatures outside 50 to 650 °C count as those ends, and without graphite 9 of the 15 precursors didn't decompose below 650 °C. Most of the processes that grew the metal burn the ligands of Ru, Rh or Ir, and none confirms the model's growth from a chloride, or of a silicide or an aluminide.", "Against the tabulated enthalpies of 26 whole reactions of 12 precursors (halides, carbonyls and RuO₄), for each molecule of precursor, the mean absolute error was 1.57 eV (47% of the mean size) in rev-vdW-DF2, 1.59 (47%) in r²SCAN+rVV10, 1.94 (57%) in optB88-vdW and 1.76 (52%) in RPBE. Every one was too far uphill in every method, so the methods' spread doesn't show this error. VASP repeated three of them in all but RPBE, and was a further 0.05 to 0.36 eV uphill (2% to 13% of the error). In rev-vdW-DF2, 93 differences between them of over 0.3 eV (5.1 on average) were 15% off, and 95% had the right sign. So rev-vdW-DF2 missed our pass mark (0.5 eV and 15%). For 3 that burn two precursors' ligands, the mean absolute error was 5.53 eV (8.9% of the mean size) in rev-vdW-DF2, 4.46 (7.1%) in r²SCAN+rVV10, 5.67 (9.1%) in optB88-vdW and 4.88 (7.8%) in RPBE. So rev-vdW-DF2 missed our pass mark (the same).", "Against 15 barriers of small molecules on Ru, Rh, Ir and NiAl, derived from measurements (three are those of functionals that match molecular beams, one of them RPBE), the mean absolute error was 0.41 eV (46% of the mean size) in rev-vdW-DF2, 0.50 (55%) in r²SCAN+rVV10, 0.35 (39%) in optB88-vdW and 0.16 (18%) in RPBE. On average rev-vdW-DF2 put the 7 from the gas 0.56 eV (77%) too low, the 5 splittings on the surface 0.29 eV (31%) too low and the 3 recombinations 0.28 eV (22%) too high. In rev-vdW-DF2, 29 differences between them of over 0.2 eV (0.87 on average) were 58% off, and 86% had the right sign. So rev-vdW-DF2 missed our pass mark (0.2 eV and 25%, with differences under 50% off and 85% right in sign). RPBE met it. Trends between faces are barely tested. No measured case had a halogen, a precursor or a large ligand, or was on Mo or a silicide.", "Against 9 binding energies of H, O and small molecules on Ru, Rh and Ir, derived from measurements, the mean absolute error was 0.33 eV (29% of the mean size) in rev-vdW-DF2, 0.49 (43%) in r²SCAN+rVV10, 0.33 (29%) in optB88-vdW and 0.29 (25%) in RPBE. In rev-vdW-DF2, all of them were too strong. RPBE's error is mostly that of NH₃ and two alkanes, which it binds too weakly or not at all. In rev-vdW-DF2, 7 differences between them of over 0.2 eV (0.61 on average) were 25% off, and 100% had the right sign. So rev-vdW-DF2 missed our pass mark (0.2 eV and 25%, with differences under 50% off and 85% right in sign). Trends between faces are barely tested. No measured case had a halogen, a precursor or a large ligand, or was on Mo or a compound."], "this_network": {"fragments": 71, "steps": {"with a saddle": 101, "with an estimated top": 3}, "layers": 15}, "how_steps_are_given": "Each functional's list is the reaction energy and the barrier (electronic, in eV), and log10 of the rate constant per second at 200, 300 and 400 °C. All are for the bare face, and count from reactants that lie apart, so crowding changes them. A rate is the constant times each reactant's coverage, and a landing's is for one site at its dose's pressure. The bonds and the prefactor are rev-vdW-DF2's, and the prefactor goes with the electronic barrier at 300 °C. The lists of fastest steps rank only scissions, chosen transfers and desorption, and not additions or most other reverse steps, which may be faster.", "cycle": {"simulation": "rev-vdW-DF2's at 125 °C", "outcome": "the cycles deposit an excess of the co-reactant's metal, off the film's composition, with solid AlN favoured; the co-reactant by itself, from the clean face, goes on depositing its own metal", "its last cycle's balance for each Co atom, to two figures, without traces but with side reactions, which an endless supply of gas can make huge": "Co(Me-amd)2(g) + 1.2e+07 AlH3(N(CH3)3)(g) → 0.011 Co2Al5(s) + 0.49 Co2Al9(s) + 1.2e+07 Al(s) + 0.36 AlH2(Me-amd)(g) + 1.2e+07 N(CH3)3(g) + 1.6 CH3CN(g) + 0.14 C2H4(g) + 1.6 HCN(g) + 1.9e+07 H2(g) + 1.4 CH4(g)", "doubt": "For its gases to leave at 125 °C, the model's crowding has to weaken their binding: AlH2(Me-amd)'s by at least 2.2 eV. On a real face they may stay, or react in another way.", "route": "One closed route along that cycle's net flows, for one unit of Co2Al9. Others run beside it, so its net reaction needn't be the balance.", "net": {"reaction": "2 Co(Me-amd)2(g) + 11 AlH3(N(CH3)3)(g) → Co2Al9(s) + 2 AlH2(Me-amd)(g) + 11 N(CH3)3(g) + 2 CH3CN(g) + 2 HCN(g) + 31/2 H2(g) + 2 CH4(g)", "electronic energy, and free energy at 200, 300 and 400 °C with each gas at 1 bar, in eV": {"rev-vdW-DF2": [-3.31, -17.38, -20.02, -22.68], "r²SCAN+rVV10": [-2.09, -16.15, -18.8, -21.46], "optB88-vdW": [-1.65, -15.71, -18.35, -21.01], "RPBE": [-6.83, -20.89, -23.53, -26.19]}, "agreement": "The functionals agree on the sign at 300 °C, where they differ by up to 5.18 eV, or 26% of its mean size.", "by_other_methods": {"about": "Enthalpy at 298 K, partly from measurement. The gases and the solid's free atoms are in each method, in Gaussians, with rev-vdW-DF2's vibrations. The atoms condense by their elements' measured enthalpies of sublimation (CRC Handbook, 2000), and a compound forms from its elements in rev-vdW-DF2. It has no spin–orbit coupling, whose lowering of a heavy atom would put deposition further downhill. No rate or simulation uses it. Against the tabulated enthalpies of 12 reductions of gaseous halides and oxides by H₂, the mean absolute error was 0.46 eV (20% of the mean size) in ωB97M-V, 0.55 (23%) in ωB97M(2) and 0.35 (15%) in CCSD(T). So ωB97M-V missed our pass mark (0.5 eV and 15%). On the 26 reactions by which the slabs' methods were checked, the mean absolute error was 0.72 eV (21% of the mean size) in ωB97M-V, 0.85 (25%) in ωB97M(2) and 0.32 (9.4%) in CCSD(T). On the 3 that burn ligands, the mean absolute error was 1.68 eV (2.7% of the mean size) in ωB97M-V, 1.68 (2.7%) in ωB97M(2) and 0.32 (2.1%) in CCSD(T) (on the 1 that gave a value). No scored case had Rh or Ir. The double hybrid ωB97M(2) can break down on Ni and Co complexes: it gives 4.0 eV for Ni(CO)4 → Ni + 4 CO, over twice CCSD(T)'s 1.9. No scored case had Co.", "enthalpy_at_25_°C_eV": {"ωB97M-V": -2.92, "ωB97M(2)": -2.79}}}, "doses": [{"dose": "Co(Me-amd)2", "sum": "2 Co(Me-amd)2(g) + 11 Al* → Co2Al9(s) + 2 Al(Me-amd)* + 2 CH3C(N)NC* + 2 CH* + 10 H*", "steps": [{"step": "Co(Me-amd)2(g) → Co(Me-amd)2*", "times": "2", "rev-vdW-DF2": [-3.69, 0.0, 3.7, 3.7, 3.7], "r²SCAN+rVV10": [-3.92, 0.0, 3.7, 3.7, 3.7], "optB88-vdW": [-3.6, 0.0, 3.7, 3.7, 3.7], "RPBE": [-0.7, 0.0, -0.9, -2.0, -2.7]}, {"step": "Co(Me-amd)2* → Co(CH3NC(CH3)NCH2)(Me-amd)* + H*", "times": "2", "rev-vdW-DF2": [-0.3, 0.55, 8.0, 8.8, 9.3], "r²SCAN+rVV10": [0.59, 7.6, 8.5, 9.1], "optB88-vdW": [-0.21, 6.9, 7.9, 8.6], "RPBE": [-0.6, 0.64, 7.0, 8.0, 8.7], "bonds_at_the_saddle": "C–H 1.48 Å", "log10_prefactor": 13.7}, {"step": "Co(CH3NC(CH3)NCH2)(Me-amd)* → Co(Me-amd)* + CH3NC(CH3)NCH2*", "times": "2", "note": "Its top isn't a converged saddle, but is held where a learned potential's was.", "rev-vdW-DF2": [-0.23, 0.43, 6.6, 7.5, 8.1], "r²SCAN+rVV10": [4.7, 5.9, 6.7], "optB88-vdW": [-0.27, 0.39, 7.1, 7.9, 8.4], "RPBE": [0.0, 0.56, 5.3, 6.4, 7.1], "log10_prefactor": 11.3}, {"step": "Co(Me-amd)* → Co* + Me-amd*", "times": "2", "rev-vdW-DF2": [-0.27, 0.22, 10.6, 11.0, 11.3], "r²SCAN+rVV10": [7.8, 8.7, 9.4], "optB88-vdW": [-0.23, 11.0, 11.4, 11.6], "RPBE": [-0.38, 0.13, 11.5, 11.8, 12.0], "bonds_at_the_saddle": "Co–N 2.44 Å", "log10_prefactor": 12.9}, {"step": "Al* + Me-amd* → Al(Me-amd)*", "times": "2", "note": "Its top is the highest of several saddles.", "rev-vdW-DF2": [-0.58, 0.8, 4.2, 5.7, 6.8], "r²SCAN+rVV10": [-0.56, 0.97, 2.5, 4.2, 5.5], "optB88-vdW": [-0.68, 0.74, 4.9, 6.2, 7.2], "RPBE": [-1.37, 0.68, 5.6, 6.8, 7.7], "bonds_at_the_saddle": "Al–N 1.98 Å", "log10_prefactor": 12.8}, {"step": "CH3NC(CH3)NCH2* → CH3NC(CH3)NCH* + H*", "times": "2", "rev-vdW-DF2": [-0.37, 0.24, 13.0, 13.1, 13.1], "r²SCAN+rVV10": [-0.44, 0.19, 13.0, 13.1, 13.1], "optB88-vdW": [-0.35, 12.6, 13.0, 13.1], "RPBE": [-0.67, 0.0, 13.0, 13.1, 13.1], "bonds_at_the_saddle": "C–H 1.55 Å", "log10_prefactor": 15.2}, {"step": "CH3NC(CH3)NCH* → CH2NC(CH3)NCH* + H*", "times": "2", "rev-vdW-DF2": [0.72, 5.8, 6.9, 7.7], "r²SCAN+rVV10": [-0.35, 0.6, 7.1, 8.0, 8.6], "optB88-vdW": [-0.03, 0.88, 4.2, 5.5, 6.5], "RPBE": [0.22, 1.09, 1.9, 3.7, 4.9], "bonds_at_the_saddle": "C–H 1.52 Å", "log10_prefactor": 13.3}, {"step": "CH2NC(CH3)NCH* → CHNC(CH3)NCH* + H*", "times": "2", "rev-vdW-DF2": [-0.34, 11.4, 11.7, 12.0], "r²SCAN+rVV10": [-0.43, 0.22, 12.2, 12.4, 12.5], "optB88-vdW": [-0.22, 0.41, 10.1, 10.6, 11.0], "RPBE": [-0.27, 0.36, 10.6, 11.1, 11.4], "bonds_at_the_saddle": "C–H 1.61 Å", "log10_prefactor": 14.2}, {"step": "CHNC(CH3)NCH* → CHNC(CH3)NC* + H*", "times": "2", "rev-vdW-DF2": [-0.46, 0.33, 10.8, 11.2, 11.5], "r²SCAN+rVV10": [-0.47, 0.39, 10.1, 10.6, 11.0], "optB88-vdW": [-0.45, 0.33, 10.8, 11.2, 11.5], "RPBE": [-0.74, 12.3, 12.5, 12.6], "bonds_at_the_saddle": "C–H 1.50 Å", "log10_prefactor": 14.1}, {"step": "CHNC(CH3)NC* → CH3C(N)NC* + CH*", "times": "2", "rev-vdW-DF2": [-0.6, 0.96, 2.9, 4.6, 5.8], "r²SCAN+rVV10": [-0.65, 2.3, 4.1, 5.4], "optB88-vdW": [-0.59, 0.95, 3.1, 4.7, 5.9], "RPBE": [-0.55, 1.14, 1.0, 3.0, 4.4], "bonds_at_the_saddle": "N–C 1.95 Å", "log10_prefactor": 13.1}, {"step": "Co* → Co(s)", "times": "2", "note": "r²SCAN+rVV10's energy is left out, since the adatom's borrowed change with spin wouldn't cancel against the solid's own. That functional's simulation still uses it.", "reaction_energy_eV": {"rev-vdW-DF2": -0.96, "optB88-vdW": -0.91, "RPBE": -0.7}}, {"step": "2/9 Co(s) + Al* → 1/9 Co2Al9(s)", "times": "9", "reaction_energy_eV": {"rev-vdW-DF2": 0.15, "r²SCAN+rVV10": 0.2, "optB88-vdW": 0.17, "RPBE": -0.04}}]}, {"dose": "AlH3(N(CH3)3)", "sum": "11 AlH3(N(CH3)3)(g) + 2 Al(Me-amd)* + 2 CH3C(N)NC* + 2 CH* + 10 H* → 2 AlH2(Me-amd)(g) + 11 Al* + 11 N(CH3)3(g) + 2 CH3CN(g) + 2 HCN(g) + 31/2 H2(g) + 2 CH4(g)", "steps": [{"step": "AlH3(N(CH3)3)(g) → AlH3(N(CH3)3)*", "times": "11", "rev-vdW-DF2": [-3.44, 0.0, 4.9, 4.9, 4.9], "r²SCAN+rVV10": [-3.92, 0.0, 4.9, 4.9, 4.9], "optB88-vdW": [-3.29, 0.0, 4.9, 4.9, 4.9], "RPBE": [-2.48, 0.0, 4.9, 4.9, 4.9]}, {"step": "AlH3(N(CH3)3)* → AlH3* + N(CH3)3*", "times": "11", "rev-vdW-DF2": [0.77, 6.4, 7.8, 8.7], "r²SCAN+rVV10": [0.37, 0.88, 5.3, 6.9, 7.9], "optB88-vdW": [0.76, 6.5, 7.9, 8.8], "RPBE": [0.38, 0.59, 8.3, 9.4, 10.1], "bonds_at_the_saddle": "Al–N 3.66 Å", "log10_prefactor": 14.6}, {"step": "N(CH3)3* → N(CH3)3(g)", "times": "11", "rev-vdW-DF2": [0.93, 0.93, 7.6, 9.1, 10.2], "r²SCAN+rVV10": [0.97, 0.97, 7.2, 8.8, 9.9], "optB88-vdW": [6.7, 8.4, 9.5], "RPBE": [0.07, 0.07, 13.0, 13.1, 13.1], "log10_prefactor": 17.3}, {"step": "CH3C(N)NC* → CH3CN* + CN*", "times": "2", "rev-vdW-DF2": [-0.36, 0.85, 4.0, 5.6, 6.7], "r²SCAN+rVV10": [0.77, 4.9, 6.3, 7.3], "optB88-vdW": [-0.38, 0.78, 4.7, 6.2, 7.2], "RPBE": [-0.17, 1.03, 2.1, 4.0, 5.3], "bonds_at_the_saddle": "N–C 1.92 Å", "log10_prefactor": 13.0}, {"step": "AlH3* → AlH2* + H*", "times": "11", "rev-vdW-DF2": [-0.16, 0.01, 13.0, 13.1, 13.1], "r²SCAN+rVV10": [-0.15, 0.02, 13.0, 13.1, 13.1], "optB88-vdW": [-0.16, 0.02, 13.0, 13.1, 13.1], "RPBE": [-0.16, 0.01, 13.0, 13.1, 13.1], "bonds_at_the_saddle": "Al–H 2.23 Å", "log10_prefactor": 13.2}, {"step": "CH3CN* → CH3CN(g)", "times": "2", "rev-vdW-DF2": [2.17, 2.17, -5.2, -1.4, 1.4], "r²SCAN+rVV10": [2.52, 2.52, -9.0, -4.4, -1.3], "optB88-vdW": [2.06, 2.06, -4.2, -0.5, 2.1], "RPBE": [1.17, 1.17, 5.4, 7.4, 8.8], "log10_prefactor": 17.7}, {"step": "AlH2* → AlH* + H*", "times": "11", "rev-vdW-DF2": [0.03, 13.0, 13.1, 13.1], "r²SCAN+rVV10": [-0.08, 0.04, 13.0, 13.1, 13.1], "optB88-vdW": [-0.09, 0.04, 13.0, 13.1, 13.1], "RPBE": [-0.09, 0.04, 13.0, 13.1, 13.1], "bonds_at_the_saddle": "Al–H 2.32 Å", "log10_prefactor": 13.3}, {"step": "AlH* → Al* + H*", "times": "11", "rev-vdW-DF2": [-0.25, 0.16, 11.8, 12.1, 12.3], "r²SCAN+rVV10": [-0.26, 0.16, 11.8, 12.0, 12.2], "optB88-vdW": [-0.16, 0.23, 11.1, 11.4, 11.7], "RPBE": [-0.08, 0.3, 10.3, 10.8, 11.2], "bonds_at_the_saddle": "Al–H 2.10 Å", "log10_prefactor": 13.5}, {"step": "Al(Me-amd)* + H* → AlH(Me-amd)*", "times": "2", "rev-vdW-DF2": [0.08, 0.12, 11.9, 12.2, 12.4], "r²SCAN+rVV10": [0.04, 0.1, 12.3, 12.5, 12.6], "optB88-vdW": [0.05, 0.12, 12.2, 12.4, 12.5], "RPBE": [0.07, 0.13, 12.0, 12.2, 12.4], "bonds_at_the_saddle": "Al–H 2.35 Å", "log10_prefactor": 13.3}, {"step": "AlH(Me-amd)* + H* → AlH2(Me-amd)*", "times": "2", "rev-vdW-DF2": [0.13, 11.6, 11.9, 12.1], "r²SCAN+rVV10": [0.08, 0.12, 11.9, 12.1, 12.3], "optB88-vdW": [0.09, 0.13, 11.8, 12.0, 12.3], "RPBE": [0.1, 0.14, 11.6, 11.9, 12.2], "bonds_at_the_saddle": "Al–H 2.28 Å", "log10_prefactor": 13.1}, {"step": "AlH2(Me-amd)* → AlH2(Me-amd)(g)", "times": "2", "rev-vdW-DF2": [3.72, 3.72, -21.6, -14.9, -10.2], "r²SCAN+rVV10": [4.25, 4.25, -27.3, -19.6, -14.2], "optB88-vdW": [3.58, 3.58, -20.1, -13.7, -9.1], "RPBE": [2.82, 2.82, -12.0, -7.0, -3.4], "log10_prefactor": 17.8}, {"step": "CN* + H* → HCN*", "times": "2", "rev-vdW-DF2": [0.03, 1.0, 2.5, 4.3, 5.7], "r²SCAN+rVV10": [0.03, 1.07, 1.7, 3.7, 5.1], "optB88-vdW": [0.02, 1.03, 2.2, 4.1, 5.4], "RPBE": [0.99, 2.5, 4.4, 5.7], "bonds_at_the_saddle": "C–H 1.41 Å", "log10_prefactor": 13.1}, {"step": "HCN* → HCN(g)", "times": "2", "rev-vdW-DF2": [2.29, 2.29, -6.8, -2.6, 0.3], "r²SCAN+rVV10": [2.67, 2.67, -10.8, -5.9, -2.5], "optB88-vdW": [2.17, 2.17, -5.5, -1.6, 1.2], "RPBE": [1.47, 1.47, 1.9, 4.6, 6.4], "log10_prefactor": 17.5}, {"step": "CH* + H* → CH2*", "times": "2", "rev-vdW-DF2": [0.65, 0.69, 5.7, 7.0, 8.0], "r²SCAN+rVV10": [0.65, 0.7, 5.6, 6.9, 7.9], "optB88-vdW": [0.65, 0.71, 5.5, 6.9, 7.9], "RPBE": [0.62, 0.68, 5.8, 7.1, 8.1], "bonds_at_the_saddle": "C–H 1.50 Å", "log10_prefactor": 13.1}, {"step": "CH2* + H* → CH3*", "times": "2", "rev-vdW-DF2": [0.5, 6.8, 7.8, 8.6], "r²SCAN+rVV10": [0.19, 0.62, 5.5, 6.8, 7.7], "optB88-vdW": [0.01, 0.44, 7.4, 8.3, 9.0], "RPBE": [0.02, 0.45, 7.3, 8.2, 8.9], "bonds_at_the_saddle": "C–H 1.72 Å", "log10_prefactor": 12.2}, {"step": "CH3* + H* → CH4*", "times": "2", "rev-vdW-DF2": [0.46, 1.06, 2.0, 4.1, 5.6], "r²SCAN+rVV10": [0.7, 1.21, 0.3, 2.7, 4.4], "optB88-vdW": [0.29, 1.0, 2.6, 4.6, 6.0], "RPBE": [-0.03, 0.9, 3.7, 5.5, 6.7], "bonds_at_the_saddle": "C–H 1.51 Å", "log10_prefactor": 13.4}, {"step": "CH4* → CH4(g)", "times": "2", "rev-vdW-DF2": [0.12, 0.12, 11.6, 11.6, 11.6], "r²SCAN+rVV10": [0.13, 0.13, 11.5, 11.5, 11.5], "optB88-vdW": [0.15, 0.15, 11.2, 11.3, 11.3], "RPBE": [-0.05, 0.0, 13.0, 13.1, 12.8], "log10_prefactor": 12.6}, {"step": "2 H* → H2*, with no saddle by assumption", "times": "31/2", "note": "Many starts of H2* fell apart as they relaxed on the learned potential PET-MAD, so the simulation lets it split and rejoin with no saddle, beside any path that has one. DFT didn't test that.", "reaction_energy_eV": {"rev-vdW-DF2": 1.43, "r²SCAN+rVV10": 1.67, "optB88-vdW": 1.3, "RPBE": 1.2}}, {"step": "H2* → H2(g)", "times": "31/2", "rev-vdW-DF2": [0.04, 0.04, 11.6, 11.5, 11.4], "r²SCAN+rVV10": [0.04, 0.04, 11.7, 11.6, 11.5], "optB88-vdW": [0.05, 0.05, 11.5, 11.4, 11.3], "RPBE": [0.0, 0.0, 12.1, 11.9, 11.8], "log10_prefactor": 11.9}]}]}, "competing_reactions": {"fastest_steps_of_each_reactant_and_ligand": {"Co(Me-amd)2*": [{"step": "Co(Me-amd)2* → Co(Me-amd)* + Me-amd*", "note": "Its top is the highest of several saddles.", "rev-vdW-DF2": [-0.09, 0.42, 8.3, 9.1, 9.6], "r²SCAN+rVV10": [0.03, 0.54, 7.0, 8.0, 8.7], "optB88-vdW": [-0.13, 0.43, 8.2, 9.0, 9.5], "RPBE": [0.21, 10.6, 11.0, 11.2], "bonds_at_the_saddle": "Co–N 2.01 Å", "log10_prefactor": 12.8}, {"step": "Co(Me-amd)2* → Co(CH3NC(CH3)NCH2)(Me-amd)* + H*", "values": "as above"}, {"step": "Co(Me-amd)2* + H* → Co(Me-amd)* + HMe-amd*", "note": "Its top is the highest of several saddles.", "rev-vdW-DF2": [0.52, 2.0, -10.1, -6.2, -3.4], "r²SCAN+rVV10": [-13.1, -8.6, -5.5], "optB88-vdW": [0.49, 1.92, -9.3, -5.5, -2.9], "RPBE": [0.13, 1.56, -5.5, -2.3, -0.2], "bonds_at_the_saddle": "Co–N 3.47 Å, N–H 1.03 Å", "log10_prefactor": 11.4}, {"step": "Co(Me-amd)2* → Co(Me-amd)2(g)", "rev-vdW-DF2": [3.69, 3.69, -14.2, -7.5, -2.8], "r²SCAN+rVV10": [3.92, 3.92, -16.6, -9.5, -4.6], "optB88-vdW": [3.6, 3.6, -13.3, -6.7, -2.2], "RPBE": [0.7, 0.7, 13.0, 13.1, 13.1], "log10_prefactor": 24.9}], "AlH3(N(CH3)3)*": [{"step": "AlH3(N(CH3)3)* → AlH2(N(CH3)3)* + H*", "rev-vdW-DF2": [-0.15, 0.04, 13.0, 13.1, 13.1], "r²SCAN+rVV10": [0.05, 12.9, 13.0, 13.0], "optB88-vdW": [-0.03, 0.05, 12.9, 12.9, 13.0], "RPBE": [-0.1, 0.04, 13.0, 13.1, 13.1], "bonds_at_the_saddle": "Al–H 2.31 Å", "log10_prefactor": 13.4}, {"step": "AlH3(N(CH3)3)* → AlH3* + N(CH3)3*", "values": "as above"}, {"step": "AlH3(N(CH3)3)* → AlH3(N(CH3)3)(g)", "rev-vdW-DF2": [3.44, 3.44, -18.8, -12.6, -8.3], "r²SCAN+rVV10": [3.92, 3.92, -24.0, -16.8, -11.9], "optB88-vdW": [3.29, 3.29, -17.3, -11.3, -7.2], "RPBE": [2.48, 2.48, -8.6, -4.1, -1.1], "log10_prefactor": 17.6}], "Me-amd*": [{"step": "Me-amd* → CH3NC(CH3)NCH2* + H*", "rev-vdW-DF2": [-0.44, 0.37, 9.0, 9.5, 9.8], "r²SCAN+rVV10": [-0.49, 0.33, 9.5, 9.9, 10.1], "optB88-vdW": [-0.35, 7.9, 8.6, 9.0], "RPBE": [0.06, 0.78, 4.7, 5.9, 6.8], "bonds_at_the_saddle": "C–H 1.47 Å", "log10_prefactor": 12.8}], "N(CH3)3*": [{"step": "N(CH3)3* → N(CH3)3(g)", "values": "as above"}, {"step": "N(CH3)3* → CH3N(CH2)CH3* + H*", "rev-vdW-DF2": [-0.44, 0.56, 7.8, 8.6, 9.2], "r²SCAN+rVV10": [-0.64, 0.46, 8.9, 9.5, 10.0], "optB88-vdW": [-0.25, 0.69, 6.5, 7.5, 8.2], "RPBE": [-0.1, 0.8, 5.2, 6.5, 7.4], "bonds_at_the_saddle": "C–H 1.44 Å", "log10_prefactor": 13.5}]}, "the_precursor_alone": {"about": "One dose and purge of the precursor on the clean face at 400 °C, in rev-vdW-DF2's simulation.", "gases_given_off_less_taken_up_per_nm2": {"H2(g)": 22, "HCN(g)": 8.9, "CH3CN(g)": 8.9, "Co(Me-amd)2(g)": -4.7, "C2H2(g)": 0.012}, "left_on_each_nm2": {"C2*": 4.4, "Al(Me-amd)*": 0.44, "Co*": 0.3}, "one_of_its_routes": "Co(Me-amd)2(g) → Co(s) + 2 CH3CN(g) + 2 HCN(g) + 5 H2(g) + C2*", "steps": [{"step": "Co(Me-amd)2(g) → Co(Me-amd)2*", "values": "as above"}, {"step": "Co(Me-amd)2* → Co(Me-amd)* + Me-amd*", "values": "as above"}, {"step": "Co(Me-amd)* → Co(CH3NC(CH3)NCH2)* + H*", "rev-vdW-DF2": [-0.75, 0.31, 10.8, 11.2, 11.5], "r²SCAN+rVV10": [-0.9, 0.25, 11.5, 11.8, 12.0], "optB88-vdW": [-0.58, 0.39, 9.9, 10.5, 10.9], "RPBE": [0.39, 10.0, 10.5, 10.9], "bonds_at_the_saddle": "C–H 1.45 Å", "log10_prefactor": 13.9}, {"step": "Co(CH3NC(CH3)NCH2)* → Co* + CH3NC(CH3)NCH2*", "rev-vdW-DF2": [0.04, 0.72, 4.8, 6.1, 7.1], "r²SCAN+rVV10": [0.3, 1.5, 3.4, 4.8], "optB88-vdW": [0.0, 0.62, 5.8, 7.0, 7.9], "RPBE": [0.35, 0.91, 2.6, 4.4, 5.7], "bonds_at_the_saddle": "Co–N 2.98 Å", "log10_prefactor": 12.4}, {"step": "Me-amd* → CH3NC(CH3)NCH2* + H*", "values": "as above"}, {"step": "CH3NC(CH3)NCH2* → CH3NC(CH3)NCH* + H*", "times": "2", "values": "as above"}, {"step": "CH3NC(CH3)NCH* → CH2NC(CH3)NCH* + H*", "times": "2", "values": "as above"}, {"step": "CH2NC(CH3)NCH* → CHNC(CH3)NCH* + H*", "times": "2", "values": "as above"}, {"step": "CHNC(CH3)NCH* → CHNC(CH3)NC* + H*", "times": "2", "values": "as above"}, {"step": "CHNC(CH3)NC* → CH3C(N)NC* + CH*", "times": "2", "values": "as above"}, {"step": "CH3C(N)NC* → CH3CN* + CN*", "times": "2", "values": "as above"}, {"step": "CH3CN* → CH3CN(g)", "times": "2", "values": "as above"}, {"step": "CH* → C* + H*", "times": "2", "rev-vdW-DF2": [-0.14, 0.9, 4.3, 5.9, 6.9], "r²SCAN+rVV10": [-0.25, 0.85, 4.9, 6.3, 7.3], "optB88-vdW": [-0.1, 0.95, 3.8, 5.4, 6.6], "RPBE": [1.14, 1.8, 3.8, 5.2], "bonds_at_the_saddle": "C–H 1.53 Å", "log10_prefactor": 13.8}, {"step": "CN* + H* → HCN*", "times": "2", "values": "as above"}, {"step": "HCN* → HCN(g)", "times": "2", "values": "as above"}, {"step": "2 C* → C2*", "rev-vdW-DF2": [0.5, 1.68, -4.3, -1.2, 1.0], "r²SCAN+rVV10": [0.77, 1.94, -7.0, -3.5, -1.0], "optB88-vdW": [0.38, 1.67, -4.2, -1.1, 1.1], "RPBE": [0.2, 1.73, -4.9, -1.7, 0.6], "bonds_at_the_saddle": "C–C 2.00 Å", "log10_prefactor": 13.6}, {"step": "2 H* → H2*, with no saddle by assumption", "times": "5", "values": "as above"}, {"step": "H2* → H2(g)", "times": "5", "values": "as above"}, {"step": "Co* → Co(s)", "values": "as above"}]}, "by_thermodynamics": {"about": "Each reactant's most favourable overall reaction by itself or with the film, whatever its rate, among the calculated solids and this network's gases, by rev-vdW-DF2's free energy at 300 °C.", "Co(Me-amd)2": {"reaction": "4 CoAl(s) + Co(Me-amd)2(g) → 4 AlN(s) + 5 Co(s) + 7/2 C(s) + 9/2 CH4(g)", "electronic energy, and free energy at 200, 300 and 400 °C with each gas at 1 bar, in eV": {"rev-vdW-DF2": [-11.4, -13.21, -13.5, -13.78], "r²SCAN+rVV10": [-12.93, -14.73, -15.03, -15.31], "optB88-vdW": [-12.29, -14.09, -14.39, -14.67], "RPBE": [-9.75, -11.55, -11.85, -12.13]}, "agreement": "The functionals agree on the sign at 300 °C, where they differ by up to 3.18 eV, or 23% of its mean size."}, "AlH3(N(CH3)3)": {"reaction": "AlH3(N(CH3)3)(g) → AlN(s) + 3 CH4(g)", "electronic energy, and free energy at 200, 300 and 400 °C with each gas at 1 bar, in eV": {"rev-vdW-DF2": [-4.87, -5.97, -6.21, -6.44], "r²SCAN+rVV10": [-5.29, -6.39, -6.63, -6.86], "optB88-vdW": [-4.94, -6.04, -6.27, -6.5], "RPBE": [-4.98, -6.09, -6.32, -6.55]}, "agreement": "The functionals agree on the sign at 300 °C, where they differ by up to 0.42 eV, or 7% of its mean size."}}, "decomposition_in_the_gas": {"method": "Single points in Gaussian bases in our DFT code, on PBE0-D3(BJ) structures, for the single steps that a search with the learned potential OrbMol-v2 found likeliest. Saddles have transition-state theory's rates, and bonds that break without one a ceiling, from rejoining at every collision. The rates are for 10 Pa of the vapour in 100 Pa of N2, and are forward ones alone, so less is lost where the products rejoin. Surfaces, chains and routes of several steps aren't counted, and can be far faster. Against 5 measured rates of silanes' and aluminium alkyls' eliminations at high pressure, the rates were off by a mean factor of 18.1 in ωB97M-V, 19.8 in PBE0-D3(BJ) and 86.0 in r²SCAN-D4. As free-energy barriers, in ωB97M-V, 8 differences between them of over 0.2 eV (0.68 on average) were 29% off, and 100% had the right sign. So ωB97M-V missed our pass mark (tenfold, with differences under 50% off and 85% right in sign). No transition metal's rate was checked, nor the slowing at low pressure. These rates aren't in the simulation.", "Co(Me-amd)2": {"fastest_at_400_°C": "Co(Me-amd)2 → CoH(Me-amd) + CH3NC(CH3)NCH2", "log10 of a ceiling on the calculated channels' forward rate per second at 200, 300 and 400 °C": {"ωB97M-V": [-8.4, -3.3, 0.2], "PBE0-D3(BJ)": [-9.8, -4.4, -0.7], "r²SCAN-D4": [-8.3, -3.6, -0.1], "ωB97M(2)": [-9.2, -4.0, -0.3]}}, "AlH3(N(CH3)3)": {"fastest_at_400_°C": "AlH3(N(CH3)3) → AlH3 + N(CH3)3", "log10 of a ceiling on the calculated channels' forward rate per second at 200, 300 and 400 °C": {"ωB97M-V": [2.3, 4.2, 5.3], "PBE0-D3(BJ)": [2.3, 4.2, 5.3], "r²SCAN-D4": [2.0, 4.1, 5.2], "ωB97M(2)": [2.2, 4.2, 5.3], "CCSD(T)": [2.1, 4.1, 5.3]}}}}, "simulated_growth": {"about": "Simulated every 25 °C. Growth is the metal's atoms a nm² in the last cycle, and counts from 0.15. It's unlimited, as in chemical vapour deposition, if it's over 30 or if a dose of the precursor by itself still deposits over a quarter as much after 200 to 1,900 s of it, on the shared steps, which lack any traps or routes that this cycle's add. That deposit may then still be changing, by tenfold or more. What one reactant deposits otherwise is named at about that share, and etching is a net loss of the metal. Such rates assume an endless supply of gas. Self-limited growth needn't be saturated, since the cycle may clear the residues that stop a reactant by itself. A window is where growth is self-limited, the metal's share of the deposit is within 9 at.% of the film's, the precursor doesn't go on depositing with its residues, and no foreign solid is named. One is named only if it's favoured at the end of every dose (in unlimited growth, of the precursor's), among the elements and the incomplete set of compounds, nearly all binary, that were calculated. The face also has to hold over one atom a nm² of each of its foreign elements, even if only in whole ligands, so a solid may be favoured within a window too. Of several, the one that gains most for each of its atoms is named, though another may be more stable. All four functionals put every checked deposition from a halide, a carbonyl or RuO4 too far uphill, by about half of its enthalpy's mean size, so a lack of growth, or etching, may be false even where they agree.", "doubt": "The precursor's carbon has no sink in the model's main runs, so any that stays shuts the face, and limits the growth by assumption. A lack of deposition by the precursor alone, or a window's upper end, is therefore no sign that it's stable. In the other limit, if its carbon can also become graphite with no barrier, which may be too easy, the precursor alone first goes on depositing at 150 °C in rev-vdW-DF2. Only bare C atoms and chains become graphite, so any other fragments can jam the face, and delay that by over 100 K. Each functional takes free Co(Me-amd)2 at its own lowest spin, with 1 unpaired electron in rev-vdW-DF2, but 3 in r²SCAN+rVV10. On the face they all began from rev-vdW-DF2's spin, so one that favours another may bind it too weakly, by up to several tenths of an eV. In rev-vdW-DF2 at 325 to 375 °C a dose converts or removes nearly all of the main solid in the one layer within reach, so with a deeper reach it might go on.", "rev-vdW-DF2": {"outcomes": {"50 to 100 °C": "the cycles deposit an excess of the co-reactant's metal, with solid AlN favoured; the co-reactant by itself, from the clean face, goes on depositing its own metal", "125 to 175 °C": "the cycles deposit an excess of the co-reactant's metal, off the film's composition, with solid AlN favoured; the co-reactant by itself, from the clean face, goes on depositing its own metal", "200 to 225 °C": "the cycles deposit an excess of the co-reactant's metal, with solid AlN favoured; the co-reactant by itself, from the clean face, goes on depositing its own metal", "250 to 300 °C": "the cycles deposit an excess of the co-reactant's metal, off the film's composition, with solid AlN favoured; the co-reactant by itself, from the clean face, goes on depositing its own metal", "325 to 375 °C": "the cycles deposit an excess of the co-reactant's metal, off the film's composition, with solid AlN favoured; a dose converts or removes nearly all of the main solid within reach, so the amounts may depend on that assumed depth; the co-reactant by itself, from the clean face, goes on depositing its own metal", "400 to 600 °C": "the cycles deposit an excess of the co-reactant's metal, off the film's composition, with solid AlN favoured; the co-reactant by itself, from the clean face, goes on depositing its own metal", "625 to 650 °C": "the cycles deposit an excess of the co-reactant's metal, off the film's composition, with solid C favoured; the co-reactant by itself, from the clean face, goes on depositing its own metal"}, "°C": [100, 150, 200, 250, 300, 350, 400], "Co in a cycle": [0.024, 1.2, 0.091, 3.5, 3.5, 2.4], "Al in a cycle": [1100000, 8800000, 83000, 350000, 2000000, 9800000, 11000000], "Co from the precursor alone, with no sink for its carbon": [0, 0.0088, 0, 0, 0, 0, 0], "Co from the precursor alone, if its residues can form solids, and its carbon graphite, with no barrier": [0, 0.3, 5.3, 55, 220, 500, 1000], "atoms from AlH3(N(CH3)3) alone, in one dose after a long exposure of the clean face": [1100000, 8800000, 83000, 350000, 2000000, 9800000, 11000000], "C left in broken ligands by its first dose": [12, 12, 7.0, 8.9, 8.9, 8.9, 8.9]}, "r²SCAN+rVV10": {"°C": [100, 150, 200, 250, 300, 350, 400], "Co in a cycle": [0, 0.039, 0.2], "Al in a cycle": [46000, 770000, 4300000, 2900000, 17000, 81000, 410000], "Co from the precursor alone, with no sink for its carbon": [0, 0, 0.017, 0, 0, 0, 0], "Co from the precursor alone, if its residues can form solids, and its carbon graphite, with no barrier": [0.0058, 0.0062, 6.3, 17], "atoms from AlH3(N(CH3)3) alone, in one dose after a long exposure of the clean face": [46000, 770000, 4300000, 2900000, 17000, 81000, 410000], "C left in broken ligands by its first dose": [11, 11, 7.7, 6.6, 6.7, 7.5, 8.3]}, "optB88-vdW": {"outcomes": {"50 to 75 °C": "the cycles deposit an excess of the co-reactant's metal, with solid AlN favoured; the co-reactant by itself, from the clean face, goes on depositing its own metal", "100 to 275 °C": "the cycles deposit an excess of the co-reactant's metal, off the film's composition, with solid AlN favoured; the co-reactant by itself, from the clean face, goes on depositing its own metal", "300 to 425 °C": "the cycles deposit an excess of the co-reactant's metal, off the film's composition, with solid AlN favoured; a dose converts or removes nearly all of the main solid within reach, so the amounts may depend on that assumed depth; the co-reactant by itself, from the clean face, goes on depositing its own metal", "450 to 550 °C": "the cycles deposit an excess of the co-reactant's metal, off the film's composition, with solid C favoured; a dose converts or removes nearly all of the main solid within reach, so the amounts may depend on that assumed depth; the co-reactant by itself, from the clean face, goes on depositing its own metal", "575 to 650 °C": "the cycles deposit an excess of the co-reactant's metal, off the film's composition, with solid C favoured; the co-reactant by itself, from the clean face, goes on depositing its own metal"}, "°C": [100, 150, 200, 250, 300, 350, 400], "Co in a cycle": [1.8, 1.6, 1.2, 2.0, 4.6, 4.4, 3.4], "Al in a cycle": [1400000, 11000000, 220000, 1100000, 5800000, 11000000, 11000000], "Co from the precursor alone, with no sink for its carbon": [0.0088, 0, 0, 0, 0, 0, 0], "Co from the precursor alone, if its residues can form solids, and its carbon graphite, with no barrier": [0.018, 0.79, 20, 140, 400, 840, 1600], "atoms from AlH3(N(CH3)3) alone, in one dose after a long exposure of the clean face": [1400000, 11000000, 220000, 1100000, 5800000, 11000000, 11000000], "still_changing_in_the_last_cycle": "50 °C", "C left in broken ligands by its first dose": [12, 7.8, 8.7, 8.9, 8.9, 8.9, 8.9]}, "RPBE": {"outcomes": {"50 to 125 °C": "the cycles deposit an excess of the co-reactant's metal, with solid AlN favoured; the co-reactant by itself, from the clean face, goes on depositing its own metal", "150 °C": "the cycles deposit an excess of the co-reactant's metal, with solid C favoured; the co-reactant by itself, from the clean face, goes on depositing its own metal", "175 to 500 °C": "the cycles deposit an excess of the co-reactant's metal; the co-reactant by itself, from the clean face, goes on depositing its own metal", "525 to 650 °C": "the cycles deposit an excess of the co-reactant's metal, with solid C favoured; the co-reactant by itself, from the clean face, goes on depositing its own metal"}, "°C": [100, 150, 200, 250, 300, 350, 400], "Co in a cycle": [0.051, 0.046, 0.014, 0, 0, 0, 0], "Al in a cycle": [73, 1900, 31000, 310000, 2100000, 10000000, 11000000], "Co from the precursor alone, with no sink for its carbon": [0, 0, 0, 0, 0, 0, 0], "Co from the precursor alone, if its residues can form solids, and its carbon graphite, with no barrier": [0.0059, 0.0061, 0, 0, 0, 0, 0], "atoms from AlH3(N(CH3)3) alone, in one dose after a long exposure of the clean face": [73, 1900, 31000, 310000, 2100000, 10000000, 11000000], "still_changing_in_the_last_cycle": "100 °C", "C left in broken ligands by its first dose": [1.9, 0.23, 0.06, 0.021, 0.009, 0, 0]}, "rev-vdW-DF2, if every adsorbate crowds every other": {"50 to 100 °C": "the cycles deposit an excess of the co-reactant's metal; the co-reactant by itself, from the clean face, goes on depositing its own metal", "125 to 150 °C": "the cycles deposit an excess of the co-reactant's metal, with solid AlN favoured; the co-reactant by itself, from the clean face, goes on depositing its own metal", "175 to 650 °C": "the cycles deposit an excess of the co-reactant's metal; the co-reactant by itself, from the clean face, goes on depositing its own metal"}}, "one_simulated_cycle": {"about": "Cycle 100 of rev-vdW-DF2's simulation at 125 °C, on each nm². Only the largest amounts are given.", "doses": [{"dose": "Co(Me-amd)2", "gases_given_off_less_taken_up": {"H2(g)": 1.2, "Co(Me-amd)2(g)": -0.3, "HCN(g)": 0.27, "CH3CN(g)": 0.27, "N(CH3)3(g)": 0.13}, "left_after_its_purge": {"Al*": 14, "H*": 5.2, "CH3C(N)NC*": 4.2, "Al(N(CH3)3)*": 2.3, "AlH*": 1.8, "CH*": 0.4}, "change_in_solids": {"Al(s)": -1.3, "Co2Al9(s)": 0.15}}, {"dose": "AlH3(N(CH3)3)", "gases_given_off_less_taken_up": {"H2(g)": 5600000, "AlH3(N(CH3)3)(g)": -3700000, "N(CH3)3(g)": 3700000, "CH4(g)": 0.41, "CH3CN(g)": 0.23, "HCN(g)": 0.22}, "left_after_its_purge": {"Al*": 14, "H*": 5.5, "CH3C(N)NC*": 3.5, "Al(N(CH3)3)*": 2.4, "AlH*": 1.8, "CN*": 0.73}, "change_in_solids": {"Al(s)": 3700000}}]}, "simulated_window_up_to_400_°C": {"rev-vdW-DF2": "none", "r²SCAN+rVV10": "none", "optB88-vdW": "none", "RPBE": "none", "agreement": "No functional has one.", "rev-vdW-DF2, if every adsorbate crowds every other": "none"}}